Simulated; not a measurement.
{"formula": "Rb3NbPoSe3", "space_group": "R3m", "property": "effective masses", "method": {"name": "r²SCAN+rVV10 without spin–orbit coupling or phonons, as the bare bands' conductivity masses, averaged over each edge's carriers at 300 K", "program": "The DFT code and BoltzTraP2 26.3.1", "known_error": "Without spin–orbit coupling, masses in compounds of Tl, Pb, Bi, Po or At can be far off, and in our tests on two lead chalcogenides were about four times the measured ones or more."}, "notes": ["A carrier's mass is the harmonic mean over directions.", "The distance to the next band is the least at one k-point, among the states within 0.1 eV of the edge.", "Spin–orbit coupling on its heavy atoms can change the masses markedly.", "Spin–orbit coupling splits a degenerate valence top, and can make the holes' density-of-states mass lighter.", "Coordinates of k are in the reciprocal axes of the conventional cell.", "The remaining notes are on the crystal's structure and ground state.", "Nearly all the compounds of Po from which the hull is built are copies of like elements' compounds, so a missing competing phase is likelier than usual.", "Without spin–orbit coupling, the gap in r²SCAN+rVV10 of a compound of Pb, Bi or Po can be far wider than the real one, as it is in PbTe and Bi₂Te₃.", "With spin–orbit coupling a gap in r²SCAN+rVV10 is usually too narrow, so it needn't be nearer the real one than the gap without."], "structure": {"cell": {"a": 11.22, "c": 8.206}, "sites": [["Rb", "9b", 0.1476, 0.8524, 0], ["Nb", "3a", 0, 0, 0.623], ["Po", "3a", 0, 0, 0.286], ["Se", "9b", 0.2175, 0.7825, 0.3895]], "relaxed_in": "r²SCAN+rVV10", "starting_structure": "a guess, made by putting other elements into another crystal's structure, with its cell estimated from like compounds, by learned potentials and a fit to DFT's volumes"}, "values": {"electron_mass_mₑ": 1.4, "electron_masses_by_direction_mₑ": {"in the ab plane": 1.7, "along c": 0.98}, "electron_density_of_states_mass_mₑ": 2.3, "effective_density_of_conduction_states_at_300_K_per_cm3": 8.5e+19, "conduction_bottom_at": "zone-boundary point k = (0, 1, 0.5)", "distance_to_the_next_conduction_band_eV": 0.0, "hole_mass_mₑ": 2.5, "hole_masses_by_direction_mₑ": {"in the ab plane": 3.5, "along c": 1.7}, "hole_density_of_states_mass_mₑ": 4.9, "effective_density_of_valence_states_at_300_K_per_cm3": 2.7e+20, "valence_top_at": "zone-boundary point k = (0, 1, 0.5)", "distance_to_the_next_valence_band_eV": 0.0}, "ground_state": {"method": "r²SCAN+rVV10", "program": "dft", "energy_above_hull_meV_per_atom": 52, "magnetic_order": "none"}, "notes_on_the_results": {"notes": ["Two bands meet at the conduction bottom, to within 5 meV.", "Two bands meet at the valence top, to within 5 meV."]}, "run_times": {"this_property": ["r²SCAN+rVV10 single point with band energies (8 atoms, 28 k-points, bands at 32 k-points): 57 s on 4 vCPUs (Intel Xeon).", "r²SCAN+rVV10 single point with band energies, 4 runs (8 atoms, 28 k-points): from 16 s (bands at 121 k-points) to 62 s (bands at 320 k-points) on 16 vCPUs, summing to 2.6 min.", "BoltzTraP2, band interpolation and Boltzmann transport (8 atoms, 5 bands, 286 irreducible k-points): 4 s on 4 vCPUs (Intel Xeon).", "Together these used 46 vCPU-minutes."]}}